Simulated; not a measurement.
{"formula": "BaIr2In9", "space_group": "P6/mmm", "property": "surface energy and work function", "of": {"face": "(1 1 -2 0)", "termination": "half a plane of In, with 2 In at 0.55 Å and BaIr2In3 at 2.23 Å beneath it as cut"}, "method": {"name": "r²SCAN on a slab", "program": "dft", "known_error": "In our r²SCAN tests, work functions were 0.2 eV too low on average and up to 0.7 (37 faces of 16 crystals), and five elements' mean surface energies within 21% of measurement; compounds' are untested."}, "notes": ["The surface stress is rough: in our test on one face of a metal, it went from 0.8 to 1.9 N/m with the mesh and the thickness.", "The cut leaves half of one plane on each side, and a face that ends in a whole plane can have very different values.", "The cut breaks 17.9 In–In (3.18 to 3.21 Å), 12.0 Ba–In (3.87 Å) and 3.0 Ir–In (2.57 Å) bonds per nm², for the two new faces together.", "The slab is bare and stoichiometric. A learned potential (PET-OMat) chose its cut and starting positions, from which r²SCAN relaxed it. A reconstruction may have been missed, and no other thickness was tried.", "The values leave out spin–orbit coupling."], "structure": {"cell": {"a": 8.92, "c": 4.33}, "sites": [["Ba", "1a", 0, 0, 0], ["Ir", "2c", "1/3", "2/3", 0], ["In", "3f", 0.5, 0, 0], ["In", "6m", 0.2075, 0.415, 0.5]], "relaxed_in": "r²SCAN", "starting_structure": "a measured one from the Crystallography Open Database", "slab": {"atoms": 36, "thickness_A": 13.4, "surface_cell": {"a": 4.33, "b": 15.45, "gamma": 90.0}}}, "values": {"surface_energy_J_per_m2": 0.86, "work_function_eV": 4.04, "tensile_surface_stress_averaged_over_directions_N_per_m": 1.0, "outer_atoms_move_out_from_slab_middle_A": {"In": -0.09}}, "ground_state": {"method": "r²SCAN", "program": "dft", "energy_above_hull_meV_per_atom": 0, "magnetic_order": "none"}, "notes_on_the_results": {"notes": ["Another cut of this face gives 0.88 J/m², as the mean of its two sides."]}, "run_times": {"this_property": ["The learned potential PET-OMat, first guess at the structure, which DFT may not use (12 atoms): 11 s on 4 vCPUs (AMD EPYC).", "The learned potential PET-OMat, screening and relaxations of candidate slabs, 4 runs (at most 112 atoms): from 75 s (1 face) to 6.2 min (9 faces) on 16 vCPUs, summing to 10 min.", "r²SCAN relaxation in a fixed cell, 7 runs (cell with vacuum): from 30 s (36 atoms, 25 k-points, 5 steps) to 3.2 min (48 atoms, 25 k-points, 6 steps) on 16 vCPUs (AMD EPYC), summing to 11 min.", "r²SCAN single point, 11 runs: from 14 s (12 atoms, 735 k-points) to 2.6 min (48 atoms, 49 k-points, cell with vacuum) on 16 vCPUs (AMD EPYC), summing to 10 min.", "Together these used 8.4 vCPU-hours.", "These runs were for 7 cuts of its faces together."]}}